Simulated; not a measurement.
{"material": "amorphous SiO₂/largely crystalline HfO₂ with an oxide layer of 75% Al and 25% Lu", "family": "dipole layers between amorphous silica and largely crystalline hafnia", "design": {"dopant": "Al", "codopant": "Lu", "share": 25}, "added_cations_1e14_per_cm2": {"Al": 5.44, "Lu": 1.81}, "method": "Learned potentials made this structure. NEP89 quenched the two films, and PET-MAD relaxed them, and then, with every mass set to 25 u, melted the middle of the stack at 5000 K, held it at 3200 K for 4.5 ps, cooled it to 1400 K in 9 ps and then to 100 K, and relaxed it. r²SCAN at 500 eV (PAW, Γ point, dipole correction) then relaxed it for up to 12 steps, towards 0.12 eV/Å. Atoms tagged 0 stayed where the potentials put them, and those tagged 2 moved as one body. The undoped stacks' and crystalline oxides' values were calculated beforehand in the DFT code, with the same PAW files. A threshold shift is the vacuum step of a blank, which is the same stack with a layer of HfO₂, less this stack's.", "check_against_measurements": "This method missed its check: for six elements, differences between mean shifts were 0.32 V off, where 0.25 was allowed and predicting no change gives 0.44. That supports a large change's direction, and not its size. The other quantities are unchecked. Measured with Al alone, in other stacks: +40 mV for each 10¹⁴/cm² (Suarez-Segovia et al., IEEE Electron Device Letters), and +0.12 V for 0.56 nm of its oxide (Zheng et al., IEEE Transactions on Electron Devices, 2022). No measured shift was compared for Lu.", "limits": "There is no silicon channel, gate metal or fixed charge, and the layer was put at the interface by hand. The potentials have no explicit long-range electrostatics. PET-MAD's energies favour large dipoles more than r²SCAN's do, so it probably exaggerates differences between layers. The slab's free faces can set its gap. The melt's height is fixed by an assumed volume for each oxide, which the added thickness mostly repeats.", "note": "This is one small glass. Its step scatters from glass to glass by 0.6 to 1.2 V, depending on the layer, so only the mean of many is a prediction. A state's shares are as the DFT code divides it among the atoms, and another division would give other shares.", "zero_of_the_shifts": "The blank only adds HfO₂ to HfO₂, which should shift nothing, yet its vacuum step lies 0.26 ± 0.05 V from that of the stack with no layer, for an unknown cause. So the zero of these shifts is unsure by about that much, and those from the blank were mostly more negative than the measured ones. This layer's mean shift is negative from the blank and positive from the stack with no layer, so the calculation doesn't show which way it moves a threshold.", "threshold_shift_of_all_cells_V": {"mean": -0.041, "standard_error": 0.077, "cells": 127, "mean_from_the_stack_with_no_layer": 0.223}, "r2SCAN": {"vacuum_step_hafnia_less_silica_eV": -0.888, "slab_gap_eV": 4.282, "highest_filled_state_shares": {"Si": 0.0, "O": 0.94, "Hf": 0.03, "Al": 0.01, "Lu": 0.02}, "lowest_empty_state_shares": {"Si": 0.0, "O": 0.39, "Hf": 0.59, "Al": 0.01, "Lu": 0.0}, "threshold_shift_V": 0.492, "largest_force_left_eV_per_angstrom": 0.058, "dopants": {"Al": {"effective_coordination_number": 4.1, "oxygen_bond_angstrom": 1.78, "share_of_its_oxygens_on_Si": 0.35, "share_of_its_oxygens_on_Hf": 0.78}, "Lu": {"effective_coordination_number": 5.49, "oxygen_bond_angstrom": 2.197, "share_of_its_oxygens_on_Si": 0.5, "share_of_its_oxygens_on_Hf": 0.75}}, "Si_O_Si_bridges": 41, "oxygens_on_one_Si": 14, "O_O_bonds": 0}, "structure_from_the_learned_potentials": {"cell_angstrom": [10.5, 10.5, 30.0], "elements": "Si O O Si Si Si Si O O Si Si O Si O O O O O O Si O O Si O O O O Si O Si O Si O O O O O O Si O O O Si O Si O Si Si O Si O Si Si O O Si O O O O O O O Si O Si O O O O O O O O O O Hf O O O O O O Hf Hf O Hf Hf Hf Hf O Hf O O Hf Hf Hf O O O O O O Hf Hf O O O O O O O Hf O O Hf O O O O O Hf O Hf O O O O O O O Hf O Hf O Hf Hf O O O Hf O Hf Hf O Al Lu O O Al Al Lu O O O Al O O O O O Al O Al", "tags": "11100111110010101000110110011010100010101011100001110010100110110111010111121121121111111211121121112122112111212211122121112212122112112111221111111111111111111111", "positions_angstrom": [[1.633, 9.183, 12.66], [3.413, 1.759, 10.497], [3.332, 2.531, 13.244], [3.596, 3.694, 6.865], [5.059, 10.08, 8.685], [8.694, 6.381, 13.176], [4.093, 3.961, 12.892], [9.527, 7.733, 13.362], [8.784, 5.869, 14.711], [2.205, 2.269, 14.395], [6.963, 6.134, 8.452], [6.933, 4.547, 8.743], [9.394, 9.83, 11.231], [4.485, 0.013, 5.474], [8.219, 0.636, 17.936], [4.47, 0.942, 7.989], [2.828, 10.288, 12.29], [0.477, 1.61, 8.132], [4.698, 9.013, 7.537], [1.615, 8.083, 7.324], [5.484, 3.899, 13.843], [10.224, 5.73, 9.612], [4.222, 6.594, 6.818], [7.574, 3.541, 11.142], [5.723, 2.471, 9.807], [10.227, 4.294, 7.474], [6.672, 10.283, 8.851], [6.692, 10.279, 12.48], [5.845, 3.748, 18.331], [5.058, 1.201, 6.471], [9.378, 5.244, 12.271], [3.952, 9.093, 6.073], [9.884, 0.059, 9.9], [4.401, 7.62, 5.537], [2.312, 8.982, 6.114], [0.42, 6.954, 7.251], [0.702, 2.059, 13.919], [8.428, 6.353, 7.75], [4.229, 3.068, 9.923], [5.656, 6.439, 7.56], [0.235, 9.767, 12.1], [4.059, 3.789, 8.412], [3.946, 0.426, 11.291], [5.378, 0.72, 12.141], [7.124, 3.208, 9.614], [4.502, 2.638, 6.021], [7.608, 0.792, 7.952], [0.862, 3.185, 7.949], [8.03, 2.126, 8.824], [7.275, 7.706, 11.178], [2.29, 3.499, 15.391], [0.538, 4.574, 10.476], [9.959, 5.845, 7.99], [2.048, 3.235, 6.849], [8.715, 8.39, 10.867], [10.395, 0.1, 8.386], [6.771, 7.02, 9.811], [1.39, 3.783, 9.376], [3.802, 5.15, 6.216], [4.34, 9.856, 10.107], [6.91, 0.014, 14.107], [8.996, 0.065, 7.523], [10.137, 3.291, 11.018], [2.23, 1.161, 17.021], [0.916, 9.347, 8.125], [8.938, 3.717, 11.98], [4.276, 4.06, 11.268], [6.318, 8.845, 11.846], [6.688, 1.162, 6.636], [1.495, 5.107, 11.601], [2.917, 7.122, 7.732], [7.298, 6.618, 12.394], [1.452, 8.174, 19.844], [1.436, 3.529, 19.922], [6.475, 6.563, 18.365], [6.786, 0.278, 24.526], [5.474, 7.691, 16.76], [8.157, 0.219, 11.882], [8.716, 6.054, 22.885], [7.192, 3.932, 15.903], [8.699, 3.046, 13.447], [9.98, 4.014, 22.144], [9.149, 6.64, 17.0], [3.928, 3.806, 18.304], [0.208, 3.903, 18.243], [10.118, 3.966, 16.073], [10.217, 7.503, 15.238], [5.189, 6.774, 19.949], [0.21, 2.367, 21.154], [5.313, 5.854, 23.395], [9.153, 7.498, 20.67], [5.596, 2.34, 21.528], [0.844, 1.818, 17.486], [3.626, 9.446, 23.353], [6.937, 10.422, 19.72], [10.397, 5.968, 21.495], [7.652, 7.632, 22.179], [3.774, 0.064, 20.582], [1.168, 6.214, 14.423], [9.543, 9.339, 15.694], [6.698, 4.856, 24.369], [9.702, 2.345, 19.372], [0.418, 7.555, 22.649], [5.546, 9.897, 23.335], [10.185, 0.303, 18.664], [6.762, 8.367, 20.304], [7.46, 2.721, 22.436], [6.228, 6.137, 21.593], [3.736, 7.135, 15.746], [3.814, 7.852, 21.057], [2.038, 2.517, 22.27], [2.036, 4.685, 17.649], [2.79, 0.589, 22.098], [6.111, 7.925, 23.505], [0.051, 5.829, 19.292], [8.263, 7.56, 18.594], [3.882, 5.264, 19.757], [6.431, 0.31, 21.718], [4.672, 4.141, 22.372], [4.154, 7.799, 18.411], [3.559, 6.586, 23.897], [2.942, 4.09, 21.296], [1.322, 7.307, 16.814], [7.934, 10.304, 15.982], [8.594, 9.312, 22.797], [9.938, 0.846, 22.241], [6.822, 1.943, 19.817], [8.95, 2.441, 24.475], [2.502, 0.922, 15.418], [1.886, 5.68, 21.863], [4.506, 1.332, 22.922], [7.397, 2.699, 17.947], [8.924, 10.147, 20.131], [8.228, 0.97, 23.356], [8.644, 4.271, 18.027], [10.248, 9.35, 21.542], [8.352, 4.097, 23.57], [0.963, 0.46, 20.234], [4.122, 2.743, 20.208], [9.98, 8.727, 18.308], [2.509, 7.713, 22.653], [1.504, 9.644, 22.401], [3.126, 9.161, 19.432], [2.507, 5.472, 15.817], [7.246, 8.797, 17.31], [9.887, 2.715, 14.814], [2.668, 8.905, 15.849], [3.646, 1.787, 17.536], [6.258, 1.473, 16.436], [5.75, 4.886, 15.389], [4.962, 0.532, 17.117], [6.885, 2.285, 14.428], [2.122, 7.759, 12.127], [3.378, 5.278, 13.52], [4.372, 4.694, 16.458], [8.633, 5.016, 16.3], [5.285, 10.286, 18.633], [8.716, 1.615, 15.536], [6.317, 6.506, 15.491], [1.388, 8.981, 14.271], [2.174, 10.129, 17.68], [1.98, 6.184, 12.817], [4.731, 9.585, 16.129], [0.657, 7.344, 18.476]]}, "structure_after_r2SCAN": {"cell_angstrom": [10.5, 10.5, 30.0], "elements": "Si O O Si Si Si Si O O Si Si O Si O O O O O O Si O O Si O O O O Si O Si O Si O O O O O O Si O O O Si O Si O Si Si O Si O Si Si O O Si O O O O O O O Si O Si O O O O O O O O O O Hf O O O O O O Hf Hf O Hf Hf Hf Hf O Hf O O Hf Hf Hf O O O O O O Hf Hf O O O O O O O Hf O O Hf O O O O O Hf O Hf O O O O O O O Hf O Hf O Hf Hf O O O Hf O Hf Hf O Al Lu O O Al Al Lu O O O Al O O O O O Al O Al", "tags": "11100111110010101000110110011010100010101011100001110010100110110111010111121121121111111211121121112122112111212211122121112212122112112111221111111111111111111111", "positions_angstrom": [[1.56, 9.318, 12.594], [3.376, 1.828, 10.471], [3.317, 2.714, 13.177], [3.596, 3.694, 6.865], [5.059, 10.08, 8.685], [8.67, 6.532, 13.107], [4.082, 4.136, 12.816], [9.487, 7.896, 13.275], [8.777, 6.042, 14.638], [2.181, 2.48, 14.32], [6.963, 6.134, 8.452], [6.933, 4.547, 8.743], [9.336, 9.933, 11.214], [4.485, 0.013, 5.474], [8.184, 0.842, 17.845], [4.47, 0.942, 7.989], [2.781, 10.393, 12.255], [0.477, 1.61, 8.132], [4.698, 9.013, 7.537], [1.615, 8.083, 7.324], [5.473, 4.091, 13.757], [10.237, 5.756, 9.6], [4.222, 6.594, 6.818], [7.574, 3.601, 11.119], [5.719, 2.48, 9.826], [10.227, 4.294, 7.474], [6.672, 10.283, 8.851], [6.644, 10.394, 12.43], [5.826, 3.956, 18.209], [5.058, 1.201, 6.471], [9.348, 5.4, 12.187], [3.952, 9.093, 6.073], [9.876, 0.113, 9.885], [4.401, 7.62, 5.537], [2.312, 8.982, 6.114], [0.42, 6.954, 7.251], [0.676, 2.304, 13.844], [8.428, 6.353, 7.75], [4.235, 3.11, 9.914], [5.656, 6.439, 7.56], [0.158, 9.948, 12.112], [4.059, 3.789, 8.412], [3.908, 0.496, 11.252], [5.319, 0.811, 12.108], [7.121, 3.209, 9.609], [4.502, 2.638, 6.021], [7.608, 0.792, 7.952], [0.862, 3.185, 7.949], [8.03, 2.126, 8.824], [7.228, 7.801, 11.138], [2.306, 3.694, 15.327], [0.561, 4.613, 10.459], [9.959, 5.845, 7.99], [2.048, 3.235, 6.849], [8.665, 8.494, 10.833], [10.395, 0.1, 8.386], [6.76, 7.058, 9.788], [1.39, 3.783, 9.376], [3.802, 5.15, 6.216], [4.307, 9.897, 10.098], [6.884, 0.169, 14.046], [8.996, 0.065, 7.523], [10.139, 3.375, 11.042], [2.2, 1.382, 16.916], [0.916, 9.347, 8.125], [8.924, 3.86, 11.948], [4.29, 4.164, 11.197], [6.281, 8.95, 11.81], [6.688, 1.162, 6.636], [1.522, 5.18, 11.56], [2.917, 7.122, 7.732], [7.25, 6.732, 12.368], [1.409, 8.424, 19.742], [1.388, 3.764, 19.816], [6.439, 6.784, 18.238], [6.742, 0.501, 24.401], [5.448, 7.904, 16.639], [8.093, 0.343, 11.812], [8.672, 6.278, 22.761], [7.174, 4.149, 15.807], [8.673, 3.242, 13.425], [9.936, 4.237, 22.019], [9.136, 6.856, 16.899], [3.913, 4.013, 18.187], [0.181, 4.143, 18.143], [10.098, 4.182, 16.009], [10.205, 7.7, 15.14], [5.152, 6.987, 19.819], [0.165, 2.592, 21.035], [5.27, 6.078, 23.27], [9.107, 7.716, 20.554], [5.551, 2.563, 21.405], [0.82, 2.047, 17.381], [3.582, 9.669, 23.229], [6.909, 10.638, 19.602], [10.355, 6.19, 21.381], [7.608, 7.856, 22.054], [3.744, 0.275, 20.474], [1.141, 6.364, 14.324], [9.514, 9.533, 15.586], [6.654, 5.079, 24.244], [9.652, 2.572, 19.248], [0.374, 7.778, 22.524], [5.502, 10.12, 23.21], [10.154, 0.53, 18.555], [6.724, 8.59, 20.178], [7.416, 2.944, 22.311], [6.177, 6.361, 21.464], [3.712, 7.36, 15.62], [3.78, 8.07, 20.931], [1.994, 2.741, 22.145], [2.015, 4.911, 17.547], [2.746, 0.812, 21.973], [6.068, 8.148, 23.381], [0.03, 6.074, 19.181], [8.231, 7.766, 18.471], [3.863, 5.471, 19.638], [6.387, 0.533, 21.593], [4.628, 4.364, 22.247], [4.115, 8.016, 18.281], [3.516, 6.809, 23.772], [2.897, 4.312, 21.179], [1.297, 7.547, 16.716], [7.924, 10.503, 15.893], [8.551, 9.535, 22.672], [9.895, 1.069, 22.116], [6.782, 2.158, 19.708], [8.907, 2.665, 24.35], [2.453, 1.111, 15.313], [1.843, 5.904, 21.738], [4.462, 1.555, 22.797], [7.394, 2.919, 17.857], [8.897, 10.372, 20.023], [8.184, 1.193, 23.231], [8.602, 4.526, 17.951], [10.208, 9.566, 21.426], [8.308, 4.32, 23.446], [0.932, 0.711, 20.114], [4.068, 2.951, 20.087], [9.943, 8.955, 18.204], [2.466, 7.936, 22.528], [1.461, 9.868, 22.277], [3.106, 9.381, 19.317], [2.495, 5.69, 15.723], [7.215, 9.014, 17.202], [9.866, 2.921, 14.77], [2.65, 9.129, 15.767], [3.624, 2.0, 17.411], [6.239, 1.689, 16.345], [5.746, 5.108, 15.276], [4.942, 0.749, 17.014], [6.85, 2.471, 14.351], [1.994, 7.898, 12.007], [3.385, 5.475, 13.416], [4.37, 4.938, 16.351], [8.604, 5.229, 16.224], [5.242, 10.494, 18.526], [8.701, 1.826, 15.496], [6.303, 6.732, 15.363], [1.342, 9.103, 14.203], [2.139, 10.359, 17.589], [1.953, 6.332, 12.726], [4.711, 9.81, 16.024], [0.628, 7.586, 18.374]]}, "run_times": ["melt and quench of 2 cells with the learned potential PET-MAD, 64 runs (164 atoms): 2,126 to 6,002 s each on 4 vCPUs (AMD EPYC, Intel Xeon).", "r²SCAN relaxation, 128 runs (164 atoms): 113 to 1,000 s each on 16 vCPUs (AMD EPYC, Intel Xeon).", "HSE06 single point, 4 runs (164 atoms): 379 to 558 s each on 16 vCPUs (AMD EPYC)."]}